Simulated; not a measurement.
{"formula": "C8H8FNO2", "space_group": "P2_1/c", "property": "refractive index and optical absorption", "method": {"name": "r²SCAN+rVV10 by independent particles, moved to HSE06's gap, without excitons, local fields, phonons or spin–orbit coupling", "program": "dft", "known_error": "In our tests on three crystals of molecules or rare-gas atoms the refractive index was 6 to 9% too high, partly because their relaxed cells are denser than the measured ones."}, "notes": ["Local fields, which are strong in a molecule or a molecular ion, would lower the index most along its bonds, and can halve the birefringence, though they hardly changed a carbonate's.", "The onsets rest on HSE06's gap, which is too narrow in such crystals, and leave out excitons, which lower a real edge and so take back much of that error, or reverse it. In our two tests, that gap lay 0.3 and 0.4 eV above the measured edge of absorption.", "Coordinates of k are in the reciprocal axes of the conventional cell.", "The remaining notes are on the crystal's structure and ground state.", "In a crystal of molecules, the gap in r²SCAN+rVV10 was typically 35 to 45% narrower than by G₀W₀ in our tests."], "structure": {"cell": {"a": 15.44, "b": 4.785, "c": 9.867, "beta": 95.65}, "sites": [["C", "4e", 0.0809, 0.0809, 0.2026], ["C", "4e", 0.1149, 0.6283, 0.6255], ["C", "4e", 0.1356, 0.2327, 0.2956], ["C", "4e", 0.2036, 0.6774, 0.6433], ["C", "4e", 0.2245, 0.1802, 0.3107], ["C", "4e", 0.2603, 0.5283, 0.7348], ["C", "4e", 0.3564, 0.5858, 0.742], ["C", "4e", 0.3965, 0.1071, 0.14], ["H", "4e", 0.0117, 0.1246, 0.1908], ["H", "4e", 0.0743, 0.7444, 0.0539], ["H", "4e", 0.1098, 0.106, 0.8572], ["H", "4e", 0.2661, 0.1981, 0.8835], ["H", "4e", 0.3682, 0.6984, 0.2134], ["H", "4e", 0.3825, 0.6957, 0.9459], ["H", "4e", 0.3946, 0.1558, 0.4196], ["H", "4e", 0.4677, 0.578, 0.8714], ["O", "4e", 0.3824, 0.0399, 0.0164], ["O", "4e", 0.4366, 0.1818, 0.6868], ["N", "4e", 0.4016, 0.5441, 0.8799], ["F", "4e", 0.2364, 0.6182, 0.0694]], "relaxed_in": "r²SCAN+rVV10", "starting_structure": "a measured one from the Crystallography Open Database"}, "values": {"refractive_index_at_long_wavelengths": 1.71, "electronic_permittivity": 2.91, "refractive_index_at_589_nm": 1.74, "refractive_index_at_589_nm_by_polarisation": {"at 10° from c": 1.68, "along b": 1.7, "nearly perpendicular to the bc plane": 1.83}, "birefringence_at_long_wavelengths": 0.128, "birefringence_at_589_nm": 0.147, "abbe_number": 29, "onset_of_direct_absorption_at_1_per_μm_eV": 5.11, "onset_above_band_gap_eV": 0.16, "onset_of_direct_absorption_at_10_per_μm_eV": 5.16, "direct_absorption_at_589_nm_per_μm": 0, "efficiency_of_an_ideal_solar_cell_0.5_μm_thick_by_direct_absorption_percent": 0.0}, "ground_state": {"method": "r²SCAN+rVV10", "program": "dft", "energy_above_hull_meV_per_atom": 217, "magnetic_order": "none"}, "notes_on_the_results": {"notes": ["Every transition is moved up by 0.92 eV, which makes the least direct gap 5.11 eV, as in HSE06. The band gap in HSE06 is 4.95 eV, and without phonons nothing is absorbed between the two.", "The transition across r²SCAN+rVV10's least direct gap, at the zone-boundary point k = (0.5, 0, 0), is weak: its Kane energy 2|p|²/m is 0.85 eV, as a mean over polarisations. That is summed over the 2 transitions within about 0.03 eV of the lowest. The first transition at that point whose mean Kane energy is 1 eV or more lies 0.18 eV higher. But absorption is strong just above that gap, so the transition across the least direct gap doesn't describe the edge.", "Some polarisation reaches 1 per μm at 5.11 eV, and at 5.30 eV all of them do, a spread of 0.19 eV. The first polarisation lies at 17° from a and the last nearly perpendicular to the ab plane, 78° apart.", "Up to 12 eV, the mean ε₂, smoothed by 0.1 eV, has peaks of 3.0 at 5.4 eV, 4.3 at 5.9 eV, 3.5 at 6.4 eV and 1.9 at 7.9 eV."]}, "run_times": {"this_property": ["HSE06 single point with band energies (80 atoms, 8 k-points, bands at 4 k-points): 45 s on 32 vCPUs (Intel Xeon).", "r²SCAN+rVV10 single point with independent-particle optics (80 atoms, 24 k-points, 12-point k-mesh for the optics, 311 bands, k·p interpolation between the k-points): 66 s on 16 vCPUs (Intel Xeon).", "r²SCAN+rVV10 single point with independent-particle optics (80 atoms, 24 k-points, 1 k-point for the optics, 117 empty bands): 27 s on 16 vCPUs (Intel Xeon).", "Together these used 49 vCPU-minutes."]}}